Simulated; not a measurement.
{"formula": "SrZn2As2", "space_group": "P-3m1", "property": "spin–orbit splittings at the band edges", "method": {"name": "r²SCAN with spin–orbit coupling", "program": "dft", "known_error": "In our tests on 11 semiconductors with no atom heavier than tellurium, r²SCAN's split-off energies were typically 5% under the measured ones (in Carrier and Wei, arXiv:cond-mat/0403409), while its gaps are usually too narrow, and its spin splittings have had only one test against measurement (Sakano et al., arXiv:1205.3005)."}, "notes": ["The bands, and so the gap, were made self-consistent with spin–orbit coupling, with no atom moved.", "The crystal has an inversion, which with time reversal keeps every level twofold, so no band's spins are split.", "Coordinates of k are in the reciprocal axes of the conventional cell."], "caution": "The crystal's structure or ground state is in some doubt; see the notes after the results.", "values": {"r²SCAN_gap_without_the_coupling_eV": 0.72, "r²SCAN_gap_with_the_coupling_eV": 0.63, "valence_top_at": "Γ", "conduction_bottom_at": "near k = (0, 0, 0.09)", "valence_split_off_energy_eV": 0.29, "valence_spin_splitting_meV": 0, "valence_spin_splitting_coefficient_α_eV_Å": 0, "conduction_spin_splitting_meV": 0, "conduction_spin_splitting_coefficient_α_eV_Å": 0}, "structure": {"cell": {"a": 4.214, "c": 7.271}, "sites": [["Sr", "1a", 0, 0, 0], ["Zn", "2d", "1/3", "2/3", 0.3714], ["As", "2d", "1/3", "2/3", 0.7278]], "relaxed_in": "r²SCAN", "starting_structure": "a calculated one from the Materials Project"}, "ground_state": {"method": "r²SCAN", "program": "dft", "energy_above_hull_meV_per_atom": 0, "magnetic_order": "none"}, "notes_on_the_results": {"notes": ["Without the coupling, the valence edge at Γ has three levels within 148 meV. With it, the second pair of levels there lies 81 meV lower than the first, and the third 356 meV lower. That fits one threefold level which the crystal field has split, with a split-off energy of 287 meV, though the levels' orbitals weren't examined.", "Without the coupling, the conduction edge isn't a threefold level that lies clear of the other bands, so it gets no split-off energy.", "The remaining notes are on the crystal's structure and ground state.", "Learned potentials relaxed some other structures of this formula and put them higher, and DFT didn't calculate them, so one may still be lower.", "At its size, the gap in r²SCAN is typically 20 to 40% too narrow, by our tests, and can be under half the real one."]}, "run_times": {"this_property": ["r²SCAN+SOC single point with band energies (5 atoms, 196 k-points, with a search for the band edges): 19 s on 16 vCPUs (AMD EPYC)."]}}